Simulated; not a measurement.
{"series": "3 layers of α-In₂Se₃", "what_changes": "the stacking", "about": "These values are gathered from the members' own records, and the series may have further members that aren't given here. A pair of members is compared in the methods that have both. The methods disagree on it if two put it in opposite orders, each by more than any stated margin, and it's otherwise too close to tell if one is within that margin. Signs are counted likewise. A percentage is null where the mean size is within the margin. Agreement between methods doesn't show that they're right.", "quantities": [{"quantity": "the potential's step, in mV", "methods_and_checks": ["Plane-wave PAW DFT in VASP, for free-standing layers with static nuclei, each in its method's own structure. Any values in HSE06 or the RPA are instead single points on the r²SCAN+rVV10 structures. Each layer's type of structure is assumed, and it may never have been made in that form. A stacking's letters are its planes' sites from the bottom, with capitals for the anions and a space between layers. A step is the electrostatic potential in the vacuum above less that below. r²SCAN+rVV10's steps are 10% off measured ones in bilayers and 20% in thicker stacks, for BN and dichalcogenides. It puts MoS₂'s above those of WS₂, MoSe₂ and WSe₂, where the one study of all four puts it lowest. Binding energies and gaps weren't checked against measurements. "], "members": [{"member": "AbBcA BaAcB AbBcA", "note": "In r²SCAN+rVV10, rev-vdW-DF2, rev-vdW-DF2 with spin–orbit coupling, optB86b-vdW and LDA a gap is under 0.15 eV, or closed. So small a gap is rough, since the k-mesh and the smearing can move it by a few hundredths of an eV or more. Its own record lists a doubt.", "r²SCAN+rVV10": -2755.3, "LDA": -2390.7}, {"member": "AbBcA BcCaB CaAbC", "note": "In r²SCAN+rVV10, rev-vdW-DF2, rev-vdW-DF2 with spin–orbit coupling, optB86b-vdW and LDA a gap is under 0.15 eV, or closed. So small a gap is rough, since the k-mesh and the smearing can move it by a few hundredths of an eV or more. Its own record lists a doubt.", "r²SCAN+rVV10": -2762.0, "LDA": -2407.0}, {"member": "AbBcA CaAbC BcCaB", "note": "In r²SCAN+rVV10, rev-vdW-DF2, rev-vdW-DF2 with spin–orbit coupling, optB86b-vdW and LDA a gap is under 0.15 eV, or closed. So small a gap is rough, since the k-mesh and the smearing can move it by a few hundredths of an eV or more. Its own record lists a doubt.", "r²SCAN+rVV10": -2756.8, "LDA": -2392.3}, {"member": "AbBcA CbBaC AbBcA", "note": "In r²SCAN+rVV10, rev-vdW-DF2, rev-vdW-DF2 with spin–orbit coupling, optB86b-vdW and LDA a gap is under 0.15 eV, or closed. So small a gap is rough, since the k-mesh and the smearing can move it by a few hundredths of an eV or more. Its own record lists a doubt.", "r²SCAN+rVV10": -2763.6, "LDA": -2405.6}, {"member": "α-In₂Se₃ (fourfold side down), α-In₂Se₃ (fourfold side down) and α-In₂Se₃ (fourfold side up), as AbBcA BaAcB AcBbA", "note": "In r²SCAN+rVV10, rev-vdW-DF2, rev-vdW-DF2 with spin–orbit coupling, optB86b-vdW and LDA a gap is under 0.15 eV, or closed. So small a gap is rough, since the k-mesh and the smearing can move it by a few hundredths of an eV or more. Its own record lists a doubt.", "r²SCAN+rVV10": -1211.5, "LDA": -749.3, "HSE06-D3(BJ)": -1363.6}, {"member": "α-In₂Se₃ (fourfold side down), α-In₂Se₃ (fourfold side down) and α-In₂Se₃ (fourfold side up), as AbBcA BcCaB CbAaC", "note": "In r²SCAN+rVV10, rev-vdW-DF2, rev-vdW-DF2 with spin–orbit coupling, optB86b-vdW and LDA a gap is under 0.15 eV, or closed. So small a gap is rough, since the k-mesh and the smearing can move it by a few hundredths of an eV or more. Its own record lists a doubt.", "r²SCAN+rVV10": -1203.3, "LDA": -812.2, "HSE06-D3(BJ)": -1354.1}, {"member": "α-In₂Se₃ (fourfold side down), α-In₂Se₃ (fourfold side down) and α-In₂Se₃ (fourfold side up), as AbBcA CaAbC BaCcB", "note": "In r²SCAN+rVV10, rev-vdW-DF2, rev-vdW-DF2 with spin–orbit coupling, optB86b-vdW, LDA and HSE06 a gap is under 0.15 eV, or closed. So small a gap is rough, since the k-mesh and the smearing can move it by a few hundredths of an eV or more. Its own record lists a doubt.", "r²SCAN+rVV10": -1221.4, "LDA": -842.2, "HSE06-D3(BJ)": -1389.2}, {"member": "α-In₂Se₃ (fourfold side down), α-In₂Se₃ (fourfold side down) and α-In₂Se₃ (fourfold side up), as AbBcA CbBaC AcBbA", "note": "In r²SCAN+rVV10, rev-vdW-DF2, rev-vdW-DF2 with spin–orbit coupling, optB86b-vdW and LDA a gap is under 0.15 eV, or closed. So small a gap is rough, since the k-mesh and the smearing can move it by a few hundredths of an eV or more. Its own record lists a doubt.", "r²SCAN+rVV10": -1218.6, "LDA": -869.2, "HSE06-D3(BJ)": -1378.2}, {"member": "α-In₂Se₃ (fourfold side down), α-In₂Se₃ (fourfold side up) and α-In₂Se₃ (fourfold side down), as AbBcA BaCcB CaAbC", "r²SCAN+rVV10": -1345.7, "LDA": -1242.0, "HSE06-D3(BJ)": -1383.8}, {"member": "α-In₂Se₃ (fourfold side down), α-In₂Se₃ (fourfold side up) and α-In₂Se₃ (fourfold side down), as AbBcA BcAaB AbBcA", "r²SCAN+rVV10": -1365.6, "LDA": -1268.7, "HSE06-D3(BJ)": -1398.8}, {"member": "α-In₂Se₃ (fourfold side down), α-In₂Se₃ (fourfold side up) and α-In₂Se₃ (fourfold side down), as AbBcA CaBbC AbBcA", "r²SCAN+rVV10": -1364.8, "LDA": -1265.8, "HSE06-D3(BJ)": -1398.7}, {"member": "α-In₂Se₃ (fourfold side down), α-In₂Se₃ (fourfold side up) and α-In₂Se₃ (fourfold side down), as AbBcA CbAaC BcCaB", "r²SCAN+rVV10": -1383.2, "LDA": -1295.1, "HSE06-D3(BJ)": -1413.8}, {"member": "α-In₂Se₃ (fourfold side up), α-In₂Se₃ (fourfold side down) and α-In₂Se₃ (fourfold side down), as AcBbA BaAcB AbBcA", "note": "In r²SCAN+rVV10, rev-vdW-DF2, rev-vdW-DF2 with spin–orbit coupling, optB86b-vdW and LDA a gap is under 0.15 eV, or closed. So small a gap is rough, since the k-mesh and the smearing can move it by a few hundredths of an eV or more. Its own record lists a doubt.", "r²SCAN+rVV10": -981.2, "LDA": -684.2}, {"member": "α-In₂Se₃ (fourfold side up), α-In₂Se₃ (fourfold side down) and α-In₂Se₃ (fourfold side down), as AcBbA BcCaB CaAbC", "note": "In r²SCAN+rVV10, rev-vdW-DF2, rev-vdW-DF2 with spin–orbit coupling, optB86b-vdW and LDA a gap is under 0.15 eV, or closed. So small a gap is rough, since the k-mesh and the smearing can move it by a few hundredths of an eV or more. Its own record lists a doubt.", "r²SCAN+rVV10": -979.5, "LDA": -704.9}, {"member": "α-In₂Se₃ (fourfold side up), α-In₂Se₃ (fourfold side down) and α-In₂Se₃ (fourfold side down), as AcBbA CaAbC BcCaB", "note": "In r²SCAN+rVV10, rev-vdW-DF2, rev-vdW-DF2 with spin–orbit coupling, optB86b-vdW and LDA a gap is under 0.15 eV, or closed. So small a gap is rough, since the k-mesh and the smearing can move it by a few hundredths of an eV or more. Its own record lists a doubt.", "r²SCAN+rVV10": -974.7, "LDA": -679.9}, {"member": "α-In₂Se₃ (fourfold side up), α-In₂Se₃ (fourfold side down) and α-In₂Se₃ (fourfold side down), as AcBbA CbBaC AbBcA", "note": "In r²SCAN+rVV10, rev-vdW-DF2, rev-vdW-DF2 with spin–orbit coupling, optB86b-vdW and LDA a gap is under 0.15 eV, or closed. So small a gap is rough, since the k-mesh and the smearing can move it by a few hundredths of an eV or more. Its own record lists a doubt.", "r²SCAN+rVV10": -967.7, "LDA": -689.2}], "agreement": {"margin": 2.0, "all methods": {"on_each_member's_sign": {"agree": 16, "disagree": 0}, "on_each_pair's_order": {"agree": 111, "disagree": 5, "too_close_to_tell": 4}}, "LDA against r²SCAN+rVV10": {"on_each_member's_sign": {"agree": 16, "disagree": 0}, "on_each_pair's_order": {"agree": 112, "disagree": 4, "too_close_to_tell": 4}, "mean_difference": 285.0, "mean_absolute_difference_as_percent_of_the_mean_size": 18.0, "mean_absolute_difference_in_changes_between_members_as_percent_of_their_mean_size": 18.3}, "HSE06-D3(BJ) against r²SCAN+rVV10": {"on_each_member's_sign": {"agree": 8, "disagree": 0}, "on_each_pair's_order": {"agree": 26, "disagree": 1, "too_close_to_tell": 1}, "mean_difference": -95.8, "mean_absolute_difference_as_percent_of_the_mean_size": 7.4, "mean_absolute_difference_in_changes_between_members_as_percent_of_their_mean_size": 79.4}}}, {"quantity": "the binding energy per interface, in meV/Å²"}, {"quantity": "the gap, in eV", "methods_and_checks": ["Plane-wave PAW DFT in VASP, for free-standing layers with static nuclei, each in its method's own structure. Any values in HSE06 or the RPA are instead single points on the r²SCAN+rVV10 structures. Each layer's type of structure is assumed, and it may never have been made in that form. A stacking's letters are its planes' sites from the bottom, with capitals for the anions and a space between layers. A step is the electrostatic potential in the vacuum above less that below. r²SCAN+rVV10's steps are 10% off measured ones in bilayers and 20% in thicker stacks, for BN and dichalcogenides. It puts MoS₂'s above those of WS₂, MoSe₂ and WSe₂, where the one study of all four puts it lowest. Binding energies and gaps weren't checked against measurements. "], "members": [{"member": "α-In₂Se₃ (fourfold side down), α-In₂Se₃ (fourfold side down) and α-In₂Se₃ (fourfold side up), as AbBcA BaAcB AcBbA", "note": "In r²SCAN+rVV10, rev-vdW-DF2, rev-vdW-DF2 with spin–orbit coupling, optB86b-vdW and LDA a gap is under 0.15 eV, or closed. So small a gap is rough, since the k-mesh and the smearing can move it by a few hundredths of an eV or more. Its own record lists a doubt.", "r²SCAN+rVV10": -0.046, "HSE06": 0.159}, {"member": "α-In₂Se₃ (fourfold side down), α-In₂Se₃ (fourfold side down) and α-In₂Se₃ (fourfold side up), as AbBcA BcCaB CbAaC", "note": "In r²SCAN+rVV10, rev-vdW-DF2, rev-vdW-DF2 with spin–orbit coupling, optB86b-vdW and LDA a gap is under 0.15 eV, or closed. So small a gap is rough, since the k-mesh and the smearing can move it by a few hundredths of an eV or more. Its own record lists a doubt.", "r²SCAN+rVV10": -0.042, "HSE06": 0.169}, {"member": "α-In₂Se₃ (fourfold side down), α-In₂Se₃ (fourfold side down) and α-In₂Se₃ (fourfold side up), as AbBcA CaAbC BaCcB", "note": "In r²SCAN+rVV10, rev-vdW-DF2, rev-vdW-DF2 with spin–orbit coupling, optB86b-vdW, LDA and HSE06 a gap is under 0.15 eV, or closed. So small a gap is rough, since the k-mesh and the smearing can move it by a few hundredths of an eV or more. Its own record lists a doubt.", "r²SCAN+rVV10": -0.051, "HSE06": 0.141}, {"member": "α-In₂Se₃ (fourfold side down), α-In₂Se₃ (fourfold side down) and α-In₂Se₃ (fourfold side up), as AbBcA CbBaC AcBbA", "note": "In r²SCAN+rVV10, rev-vdW-DF2, rev-vdW-DF2 with spin–orbit coupling, optB86b-vdW and LDA a gap is under 0.15 eV, or closed. So small a gap is rough, since the k-mesh and the smearing can move it by a few hundredths of an eV or more. Its own record lists a doubt.", "r²SCAN+rVV10": -0.049, "HSE06": 0.153}, {"member": "α-In₂Se₃ (fourfold side down), α-In₂Se₃ (fourfold side up) and α-In₂Se₃ (fourfold side down), as AbBcA BaCcB CaAbC", "r²SCAN+rVV10": 0.851, "LDA": 0.34, "HSE06": 1.197}, {"member": "α-In₂Se₃ (fourfold side down), α-In₂Se₃ (fourfold side up) and α-In₂Se₃ (fourfold side down), as AbBcA BcAaB AbBcA", "r²SCAN+rVV10": 0.862, "LDA": 0.274, "HSE06": 1.204}, {"member": "α-In₂Se₃ (fourfold side down), α-In₂Se₃ (fourfold side up) and α-In₂Se₃ (fourfold side down), as AbBcA CaBbC AbBcA", "r²SCAN+rVV10": 0.844, "LDA": 0.345, "HSE06": 1.191}, {"member": "α-In₂Se₃ (fourfold side down), α-In₂Se₃ (fourfold side up) and α-In₂Se₃ (fourfold side down), as AbBcA CbAaC BcCaB", "r²SCAN+rVV10": 0.857, "LDA": 0.339, "HSE06": 1.201}]}]}